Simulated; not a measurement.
{"formula": "AlPO4", "space_group": "P3_121", "property": "point defect", "of": {"defect": "interstitial Al"}, "method": {"name": "r²SCAN supercell at one k-point, searched from several starting structures in PBEsol, corrected for its size, and set against HSE06's band edges", "program": "VASP 6.6.1, with our DFT code for the band edges and the permittivity, and pydefect 0.10.1 for the correction"}, "notes": ["Each charge's spin was chosen at a k-point that splits degenerate levels, and in PBEsol unless another came close there, so a higher one may be the true one. Only its likeliest places were calculated, so a lower one may have been missed. Only the nearest neighbours are listed, so longer bonds may be left out.", "The remaining notes are on the crystal's structure and ground state.", "The gap in r²SCAN is typically 20 to 30% too narrow, by our tests."], "caution": "Some of these results are doubtful; see the notes after them.", "structure": {"cell": {"a": 4.952, "c": 10.972}, "sites": [["Al", "3a", 0.4658, 0, "1/3"], ["P", "3b", 0.4659, 0, "5/6"], ["O", "6c", 0.1229, 0.7069, 0.2694], ["O", "6c", 0.1557, 0.7413, 0.7833]], "relaxed_in": "r²SCAN", "starting_structure": "a measured one from the Crystallography Open Database"}, "values": {"stable_charges": null, "transition_levels": null, "formation_energy_with_fermi_level_at_valence_band_top_eV": null, "formation_energy_with_fermi_level_in_mid_gap_eV": null}, "ground_state": {"method": "r²SCAN", "program": "our DFT code", "energy_above_hull_meV_per_atom": 0, "magnetic_order": "none"}, "notes_on_the_results": {"notes": ["Charges from +3 to −3 were calculated, in a supercell of 72 atoms whose images lie 9.9 Å apart. There, at one mean-value k-point, away from Γ, VASP relaxed 15 defect structures with PBEsol, and then, with r²SCAN, the best at each charge that the defect held. A relaxation stops, often at its first step in the second functional, once it is predicted to gain under 4 meV more in the first or 8 meV in the second, and that gain is counted. One that runs out of steps may have up to 50 meV left. The size correction (after Kumagai and Oba) uses a static permittivity of 4.5.", "The band edges are HSE06's, by our DFT code, 7.7 eV apart. Aligned by the mean electrostatic potential, HSE06's valence-band top lies 0.88 eV below r²SCAN's, and its conduction-band bottom 0.31 eV above r²SCAN's, whose gap is 6.53 eV with the supercell's settings. Unless it is said below, a deep level stays put while those edges move, so its depth changes by that edge's shift.", "The defect's levels aren't settled, since at a charge of −3 the whole cell rearranged. Started from the same rearrangement, the perfect supercell gains nothing that matters in PBEsol, so the rearrangement is the defect's own, and reaches too far for this cell.", "The study goes on without counting those runs of the defect, so none of the numbers below is settled. That leaves no calculated state at a charge of −3, though one there may be stable. It may lie far lower, so any formation energy below may be far too high, and any charge beyond those that were calculated is a guess. As the Fermi level rises through the gap, the defect's charge goes from +3 to +1, then 0, then −1. (+3/+1) lies 3.68 eV above the valence-band top and 4.03 eV below the conduction-band bottom. It takes more than one electron at once (negative U), and there the charge +2 lies 0.20 eV higher. (+1/0) lies 5.37 eV above the valence-band top and 2.34 eV below the conduction-band bottom. (0/−1) lies 5.46 eV above the valence-band top and 2.25 eV below the conduction-band bottom.", "At a charge of +3, it has 4 O at 1.79 Å. At a charge of +1, it has 3 O at 1.91 to 2.10 Å, and one O atom has moved 0.9 Å away from it. At a charge of 0, with one unpaired electron and 46% of the atoms' spin on one Al, it has 1 O at 1.66 Å, and one O atom has moved 1.2 Å off its site. At a charge of −1, it has 1 O at 1.71 Å, and 2 O atoms have moved 0.8 to 1.0 Å off their sites.", "Formation energy, not settled: 5.73 eV with the Fermi level in mid-gap (−5.49 eV at the valence-band top and 4.99 eV at the conduction-band bottom), under the conditions of growth that favour the defect most, with a chemical potential, counted from the element at 0 K, of −2.94 eV for Al, in equilibrium with elemental P and solid Al₂O₃ from the Materials Project. Under the conditions that favour it least, it costs 4.55 eV more. Where the energy is below zero, the defect would form until it had moved the Fermi level.", "At a charge of +2 the defect can capture a hole from the valence-band top, which frees 3.88 eV. Its luminescence isn't settled, since its levels aren't, so these numbers are only for information. The atoms then move, by 10.1 amu^½ Å in mass-weighted distance, and give 2.74 eV to phonons, so the emission peaks at 1.14 eV. Of that relaxation, 0.48 eV is the correction for the cell's size, mostly for the ions' polarisation beyond it. The motion and its forces are only those within the cell. By the forces that set off that motion, the phonons' mean energy is 54 meV, and so the Huang–Rhys factor is 51. That makes the band 0.90 eV wide at half its height in the cold, and 1.02 eV at 300 K. The two states' parabolas cross 0.12 eV up, which is the classical barrier to capture without light. Any error in HSE06's gap passes into these energies. This capture is at the level (+3/+2), 3.88 eV above the valence-band top and 3.83 eV below the conduction-band bottom. That isn't among the levels above, since the state at a charge of +2 misses being stable by 0.20 eV where it comes nearest. In that state, with one unpaired electron and 54% of the atoms' spin on one Al, it has 4 O at 1.91 to 2.02 Å.", "At a charge of −3 at least one starting structure didn't settle, or rearranged the whole cell, and is left out.", "These further numbers aren't settled. A state at a charge of −3 isn't counted, since the whole cell rearranged. If it is counted, then by r²SCAN's own states, at +3, +2, +1, 0, −1, −2 and −3, (−1/−3) lies 0.89 eV below the conduction-band bottom."], "on_the_method": {"known_error": "This sort of defect wasn't checked systematically, but donors' levels deeper than 0.1 eV were 0.4 eV from measured ones on average, and anion vacancies' 0.6 eV; formation energies were 0.5 eV off for Schottky and Frenkel pairs, nearly all in halides, and a like calculation of neutral oxygen vacancies was 0.8 eV off."}}, "run_times": {"this_property": ["Our DFT code, r²SCAN single point (18 atoms, 75 k-points): 11 s on 4 vCPUs (AMD EPYC).", "Our DFT code, HSE06 single point with band energies (18 atoms, 36 k-points, bands at 1 k-point): 36 s on 16 vCPUs (AMD EPYC).", "Our DFT code, r²SCAN single point with band energies (18 atoms, 108 k-points, bands at 4 k-points): 8 s on 4 vCPUs (AMD EPYC).", "Our DFT code, r²SCAN DFPT Γ-point phonons, permittivity and Born charges with their ground state (18 atoms, 75 k-points, further k-points of its own for the field's response): 34 s on 16 vCPUs (AMD EPYC).", "pydefect, finite-size charge corrections, 23 runs: 2 s each on 4 vCPUs (AMD EPYC), summing to 46 s.", "Its runs, timed or not, include those on the perfect crystal, and any on an element, but not those behind its hull of competing phases."]}}